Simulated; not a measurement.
{"formula": "Y5RuIr2", "space_group": "Pbam", "property": "relaxed structure and formation energy", "method": {"name": "r²SCAN", "program": "our DFT code", "known_error": "On alloys and other crystals with few anions or none in our tests, it missed measured formation enthalpies by 0.05 eV per atom and volumes by 1.5% on average. Its competing phases and elements may have used any of our builds. Put on one zero, their energies agreed within 0.13 meV per atom in nine of ten, but about one magnetic run in fifty ended in another state."}, "notes": ["A learned potential took the relaxation's first steps, and DFT finished it. No distortion of lower symmetry was looked for, except any that an order of spins or orbitals brings, so the crystal may be unstable against one.", "The values with spin–orbit coupling rest on a further run, with no atom moved. All the others leave it out. In our tests on six compounds, our DFT code and VASP differed by 0.01 eV per atom on average in the coupling's effect on the formation energy.", "The hull is built from a list of measured and predicted phases of these elements, in the same method. Most of those were relaxed by a learned potential and then loosely by DFT, which in a few left the potential's cell as it was.", "In our tests the cohesive energies of 22 transition metals missed by 0.4 eV per atom on average, and a compound carries its elements' errors in proportion.", "The states at the Fermi level are averaged over about 0.1 eV.", "A label such as Y1 counts that element's sites, in the structure's order.", "The formation energy is relative to hcp Y (ferromagnetic in r²SCAN, unlike the real metal; the moments lower that metal by about 40 meV per Y atom), hcp Ru and fcc Ir.", "Our list of phases has no other structure of this formula, so none was compared."], "structure": {"cell": {"a": 7.54, "b": 11.965, "c": 4.21}, "sites": [["Y", "2a", 0, 0, 0], ["Y", "4g", 0.1665, 0.2972, 0], ["Y", "4h", 0.1724, 0.5927, 0.5], ["Ru", "2c", 0, 0.5, 0], ["Ir", "4h", 0.0334, 0.8295, 0.5]], "relaxed_in": "r²SCAN", "before_relaxation": {"source": "a calculated one from the Alexandria database", "space_group": "Pbam", "cell": {"a": 7.544, "b": 12.039, "c": 4.235}, "sites": [["Y", "2a", 0, 0, 0], ["Y", "4g", 0.1652, 0.2965, 0], ["Y", "4h", 0.1732, 0.5933, 0.5], ["Ru", "2c", 0, 0.5, 0], ["Ir", "4h", 0.0374, 0.8299, 0.5]]}}, "values": {"formation_energy_eV_per_atom": -0.594, "energy_above_hull_meV_per_atom": 71, "cohesive_energy_eV_per_atom": 5.74, "band_gap_eV": 0.0, "states_at_fermi_level_per_eV_per_atom": 0.59, "unenhanced_sommerfeld_coefficient_mJ_per_K2_per_mol_of_atoms": 1.4, "density_g_per_cm3": 8.13, "volume_Å3_per_atom": 23.74, "magnetic_order": "none", "formation_energy_with_spin_orbit_eV_per_atom": -0.574, "band_gap_with_spin_orbit_eV": 0.0, "states_at_fermi_level_with_spin_orbit_per_eV_per_atom": 0.62, "dimensions_of_bonding": 3, "is_polar": false, "nearest_neighbours_Å": {"Y–Ru": 2.71, "Y–Ir": 2.88}, "neighbours": {"Y1": "4 Ir at 2.94 Å and 6 Y (4 at 3.43 and 2 at 3.49 Å)", "Y2": "1 Ru at 2.73 Å, 4 Ir (2 at 3.00 and 2 at 3.11 Å) and 5 Y (2 at 3.45, 1 at 3.49 and 2 at 3.56 Å)", "Y3": "2 Ru at 2.71 Å, 2 Ir at 2.88 and 3.02 Å and 7 Y at 3.42 to 3.56 Å", "Ru": "6 Y (4 at 2.71 and 2 at 2.73 Å) [octahedron, angles 78 to 102°]", "Ir": "8 Y at 2.88 to 3.11 Å"}, "lowest_mixture_of_other_formulas": [{"formula": "Y5Ir3", "space_group": "P4/ncc", "share_of_atoms": 0.667, "formation_energy_eV_per_atom": -0.832, "structure_is_from": "the Materials Project"}, {"formula": "Y3Ru2", "space_group": "I4/mmm", "share_of_atoms": 0.25, "formation_energy_eV_per_atom": -0.331, "structure_is_by_analogy": true}, {"formula": "Y7Ru3", "space_group": "Pnma", "share_of_atoms": 0.083, "formation_energy_eV_per_atom": -0.326, "structure_is_by_analogy": true}], "energy_above_that_mixture_meV_per_atom": 71}, "notes_on_the_results": {"notes": ["No lower state came from starting with parallel spins."]}, "run_times": {"relaxation_and_ground_state": ["The learned potential PET-MAD, first guess at the structure, which DFT may not use (16 atoms): 15 s on 4 vCPUs (AMD EPYC).", "Our DFT code, r²SCAN single point, 2 runs (16 atoms): 16 s (30 k-points, spin-polarised) and 26 s (135 k-points, light settings) on 4 vCPUs.", "Our DFT code, r²SCAN single point, 3 runs (16 atoms): from 7 s (135 k-points, spin-polarised, light settings) to 12 s (240 k-points) on 16 vCPUs (AMD EPYC), summing to 28 s.", "Our DFT code, r²SCAN relaxation (16 atoms, 120 k-points, 6 steps): 15 s on 16 vCPUs (AMD EPYC).", "Our DFT code, r²SCAN single point with band energies (16 atoms, 120 k-points, bands at 126 k-points): 15 s on 16 vCPUs (AMD EPYC).", "Our DFT code, r²SCAN single point with density of states (16 atoms, 48 k-points, 384-point k-mesh for the density of states): 9 s on 16 vCPUs (AMD EPYC).", "Our DFT code, r²SCAN+SOC single point with density of states (16 atoms, 48 k-points, 384-point k-mesh for the density of states): 37 s on 16 vCPUs (AMD EPYC).", "Together these used 32 vCPU-minutes."]}}